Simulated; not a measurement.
{"formula": "Fe2CoNi8", "space_group": "C2/m", "property": "magnetocrystalline anisotropy and orbital moments", "method": {"name": "r²SCAN with spin–orbit coupling, in the projected form, by second variation, summed by tetrahedra, without the spins' canting", "program": "dft", "known_error": "On 20 ferromagnetic metals in our tests, given their measured structures and orders, it had the measured easy direction for 16 and the anisotropy constant within a factor of two for 10, but another order can reverse its sign. r²SCAN has no unique form for spins that can tilt. On 60 random magnets with small cells, in the DFT code but with smearing, older PAW data and coarser k-meshes, the spin–orbit part in its multicollinear form, which we trust less, differed from the projected form's by a median of 21%, and had the other sign for 6."}, "notes": ["The anisotropy field is 2K/M, the magnetic hardness is √(K/μ₀M²), and the bound on the energy product is for a coercivity as large as that field.", "The anisotropy is for 0 K, and includes the dipolar energy. We haven't tested the orbital moments against measurements.", "An element's sites are numbered as they come in the structure.", "The remaining notes are on the crystal's structure and ground state.", "r²SCAN puts the magnetic metals Cr, Fe and Co too low in energy beside many of their compounds, so one that has been made can seem unstable, most of all where that element is among its competing phases.", "r²SCAN can give a metal moments that are too large, or that the real one lacks, and can choose the wrong order."], "structure": {"cell": {"a": 12.636, "b": 3.495, "c": 5.56, "beta": 105.43}, "sites": [["Fe", "4i", 0.3644, 0, 0.819], ["Co", "2a", 0, 0, 0], ["Ni", "4i", 0.0898, 0, 0.4533], ["Ni", "4i", 0.1816, 0, 0.9059], ["Ni", "4i", 0.2723, 0, 0.3637], ["Ni", "4i", 0.4541, 0, 0.2727]], "relaxed_in": "r²SCAN", "starting_structure": "a calculated one from the Alexandria database"}, "values": {"anisotropy_constant_MJ_per_m3": 0.18, "anisotropy_energy_meV_per_magnetic_atom": 0.012, "easy_axis": "[1 0 0.13]", "hard_axis": "[0.09 0 1]", "direction_is_clear_of_the_k_point_error": true, "anisotropy_field_T": 0.35, "magnetic_hardness_parameter": 0.36, "bound_on_the_energy_product_kJ_per_m3": 264, "spin_magnetisation_T": 1.31, "orbital_moments_μB": {"spins along [1 0 0.13]": {"Fe": 0.052, "Co": 0.066, "Ni1": 0.046, "Ni2": 0.045, "Ni3": 0.047, "Ni4": 0.044}, "spins along b": {"Fe": 0.052, "Co": 0.067, "Ni1": 0.046, "Ni2": 0.043, "Ni3": 0.047, "Ni4": 0.045}}}, "ground_state": {"method": "r²SCAN", "program": "dft", "energy_above_hull_meV_per_atom": 33, "magnetic_order": "ferromagnetic"}, "notes_on_the_results": {"notes": ["Spin–orbit coupling is added to the collinear state by second variation. In r²SCAN the spin moments within atomic spheres are Fe 3.08, Co 1.90, Ni1 0.77, Ni2 0.75, Ni3 0.75, Ni4 0.77 μB. The magnetic atoms are taken to be those of Fe, Co, Ni1, Ni2, Ni3 and Ni4.", "The easiest direction is [1 0 0.13]. Spins along b cost 0.0121 meV per magnetic atom more, and along [0.09 0 1], the hardest, 0.0255. The barrier between the first two is K = 0.180 MJ/m³, to within about 0.028 from the k-points and how they are summed.", "In meV per magnetic atom, the energy along b less that along [1 0 0.13] is made of +0.0108 from spin–orbit coupling in second variation with smearing, +0.0038 from removing the smearing and −0.0025 from the dipolar fields between the atoms (without a sample's shape). Half the change in each element's spin–orbit energy is Fe −0.0011, Co −0.0002, Ni +0.0120. That splits what two elements cause together equally between them, and would add up to the first part if second order were exact.", "Orbital moments are means over a site's atoms, projected on orthogonalised (Löwdin) atomic orbitals, in second variation, and positive where parallel to the atom's spin.", "The dipolar part is summed over the spin density of the run without spin–orbit coupling. It leaves out each atom's field on itself, taking an atom to be all the points that lie nearest to it.", "In its projected form, r²SCAN sees the spin density only along the direction that is being tested, so a tilt of the spins away from that direction has no exchange field. Symmetry lets the spins cant when they lie along some of these directions. The projected form leaves out the energy of that canting, which can exceed the whole anisotropy, and reverse its sign.", "The finest k-mesh has 3,240 points. The directions' energies are summed on it by tetrahedra, which have no smearing but converge more slowly with the k-mesh. The density, the spin and orbital moments and the elements' shares have a Gaussian smearing of 0.1 eV. The PAW data and the cutoff, of 561 eV, are the defaults of the DFT code."]}, "run_times": {"this_property": ["r²SCAN single point (11 atoms, 405 k-points, spin-polarised): 44 s on 8 vCPUs (Intel Xeon).", "NumPy and SciPy, dipolar sum over the spin density: 5 s on 8 vCPUs (Intel Xeon).", "r²SCAN single point with force-theorem magnetic anisotropy, continued from the converged state (11 atoms, 405 k-points, 3,240-point k-mesh for the non-self-consistent bands, spin-polarised): 8.6 min on 8 vCPUs (Intel Xeon).", "Together these used 75 vCPU-minutes."]}}